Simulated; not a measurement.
{"formula": "LiAgTcBr6", "space_group": "P-31c", "property": "band gap", "method": {"name": "HSE06, without phonons or spin–orbit coupling", "program": "dft", "known_error": "In our one test on a magnet of a 4d or 5d metal HSE06's gap was about 2 eV wider than the measured one, and in 44 magnetic insulators of 3d metals it missed by 0.7 eV on average."}, "notes": ["Whether the gap is direct is judged in the zone of the magnetic cell, which is twice as large as the crystal's primitive cell and folds its bands.", "The remaining notes are on the crystal's structure and ground state.", "r²SCAN+rVV10 can choose the wrong magnetic order, or give one to a crystal that really has none."], "structure": {"cell": {"a": 6.611, "c": 12.196}, "sites": [["Li", "2c", "1/3", "2/3", 0.25], ["Ag", "2b", 0, 0, 0], ["Tc", "2d", "2/3", "1/3", 0.25], ["Br", "12i", 0.0162, 0.3618, 0.6302]], "relaxed_in": "r²SCAN+rVV10", "starting_structure": "a calculated one from the Alexandria database"}, "values": {"band_gap_eV": 2.11, "gap_type": "indirect", "least_direct_gap_eV": 2.2}, "ground_state": {"method": "r²SCAN+rVV10", "program": "dft", "energy_above_hull_meV_per_atom": 16, "band_gap_eV": 1.26, "magnetic_order": "antiferromagnetic"}, "run_times": {"this_property": ["HSE06 single point with band energies (36 atoms, 6 k-points, bands at 8 k-points, spin-polarised): 2.9 min on 32 vCPUs (Intel Xeon)."]}}